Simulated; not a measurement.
{"title": "HF adding across the Si–N back bond (to *NH) of (*N)₂(*NH)SiF, on amorphous Si₃N₄ with 4.3 F and 4.3 NH per nm², at site 2", "sort": "addition across a back bond", "process": "chemical etching, by neutral molecules or atoms in a vacuum, with no ions, light or solvent", "equation": "(*N)₂(*NH)SiF + HF(g) → (*N)₂SiF₂···*NH₂", "notation": "A star marks an atom that is bound to the rest of the solid, a dot a dangling bond, and (g) one molecule or atom in the gas.", "surface": "amorphous Si₃N₄ with 4.3 F and 4.3 NH per nm². The values are those of this slab's site 2 alone, and a glass's other sites can differ widely, even with the same formula.", "molecules": ["HF, hydrogen fluoride"], "series": [{"series": "A molecule breaks one of a surface atom's bonds (the proton's relay: none; the surface: amorphous Si₃N₄ with 4.3 F and 4.3 NH per nm²; the site: 2; the bond: to *NH (a back bond); the atom's end groups: F; the atom's bonds to the solid: 3)", "what_changes": "the etchant", "here": "HF"}, {"series": "A molecule breaks one of a surface atom's bonds (the etchant: HF; the surface: amorphous Si₃N₄ with 4.3 F and 4.3 NH per nm²; the site: 2; the bond: to *NH (a back bond); the atom's end groups: F; the atom's bonds to the solid: 3)", "what_changes": "the proton's relay", "here": "none"}, {"series": "A molecule breaks one of a surface atom's bonds (the etchant: HF; the proton's relay: none; the surface: amorphous Si₃N₄ with 4.3 F and 4.3 NH per nm²; the site: 2; the atom's end groups: F; the atom's bonds to the solid: 3; the kind of bond: one to the solid)", "what_changes": "the bond", "here": "to *NH (a back bond)"}, {"series": "A molecule breaks one of a surface atom's bonds (the etchant: HF; the proton's relay: none; the atom's end groups: F; the atom's bonds to the solid: 3; the kind of bond: one to the solid)", "what_changes": "the surface and its site, and where an atom has unlike bonds the one that breaks", "here": "amorphous Si₃N₄ with 4.3 F and 4.3 NH per nm²; site 2; (*N)₂(*NH)SiF; bond to *NH (a back bond)"}, {"series": "A molecule breaks one of a surface atom's bonds (the etchant: HF; the proton's relay: none; the surface: amorphous Si₃N₄ with 4.3 F and 4.3 NH per nm²; the site: 2; the atom's end groups at first: F; the kind of bond: one to the solid; the earlier steps' gas: HF)", "what_changes": "the number of earlier steps on that atom, and where an atom has unlike bonds the one that breaks", "here": "0, (*N)₂(*NH)SiF, bond to *NH (a back bond)"}], "method": {"slab": "The slab was cut from a glass that learned NEP potentials quenched from the melt, and that r²SCAN+rVV10 relaxed to zero stress. Its lower part is held, and the cut bonds there are capped with H. The learned PET-MAD-S 1.6 annealed both the glass and the slab's top, and r²SCAN+rVV10 then chose among several forms. For this record DFT relaxed all but the 39 held atoms of the slab's 95 (Si₃₁N₄₁H₁₈F₅), in a periodic cell of 10.73 by 10.87 Å at 87° (1.16 nm²) that is 22.5 Å high. The cell's sides and the held atoms' places were set beforehand, with our DFT code, another plane-wave PAW code.", "dft": "Plane-wave PAW DFT in VASP 6.6.1, with a cutoff of 500 eV, the Γ point alone, Gaussian smearing of 0.01 eV and a dipole correction. Each gas is one molecule in a box, at the same cutoff. The PAW datasets are VASP's F_GW_new, H_GW, N_GW_new and Si, whose projectors are applied in real space on slabs. Structures were converged on r²SCAN+rVV10's own forces, to 0.03 eV/Å unless a doubt says otherwise, by our optimiser, in which a learned potential only chooses the next point. Each energy is then a single point from a fresh start, with its total moment held at a whole number. Where a closed shell on a slab had orbitals that polarise easily, or a narrow gap, a start with opposed moments was tried too, and a triplet if that won, if the gap was narrow or, in r²SCAN+rVV10, if one atom had filled and empty levels close together. A molecule with a small gap was tried at other total moments. Other methods began from r²SCAN+rVV10's moments, and on a slab kept an open shell's total. The lowest state is given, and that search can miss a lower one. The values in HSE06-D3(BJ), rev-vdW-DF2 and RPBE are such single points on r²SCAN+rVV10's structures, and not those methods' own minima or saddles. RPBE has no dispersion term, so can put a state that dispersion binds, as it does a large adsorbed molecule, far too high. Short launches in RPBE start each run, seed its spins, and print the charges of r²SCAN+rVV10's orbitals, which they then hold still. Their energies and forces, of which VASP can warn, aren't used. HSE06's exact exchange is on VASP's coarser grid (PRECFOCK = Fast), which by an estimate puts about 1% of such cases off by 0.02 to 0.05 eV, or over 10% of a small value.", "search": "Paths were searched with the potential PET-MAD (PET-MAD-S 1.6, learned from r²SCAN without spin), with D3(BJ) added. From 1 choice of reacting atoms it relaxed 95 poses with the bonds half made, tried to climb from 3 of them to saddles, and drove the bonds from 26 other starts, and found 2 paths, repeats included. 3 of the lowest paths were then tried in DFT. The record gives one that runs downhill from the gas if there is one, and otherwise the lowest, preferring those without side reactions. Each saddle has a negative curvature in DFT, and was followed down on both sides. A lower path, or another reaction altogether, may exist. Any barrier between the gas and the path's start wasn't searched for in DFT. Beside those counts, a second search from 21 new starts, with another learned potential, offered DFT one further path. The path that is given came from it. The lowest product was also sought by a second search, from new starts. DFT also relaxed an adsorbed form that an earlier search had met on this surface, for this step or another. That gave the adsorbed complex.", "zero_point_terms": "They are harmonic, from the vibrations of 9 atoms at and around the reacting bonds, with all the others held. DFT's are from central differences of 0.03 Å, which soften the turning of an X–H, so that a free H₂'s or HF's reads up to about 200i cm⁻¹. "}, "known_errors": ["Where 17 saddles from the same search were set against experiments, mostly for small molecules on silicon and metals, r²SCAN+rVV10's energy from the gas was off by 0.38 eV on average (70% of their mean size), and too low in 16. Against seven measured activation energies of eliminations from silanes, halodisilanes and germanes in the gas, r²SCAN+rVV10 with zero-point terms was off by 0.18 eV on average (8%), and missed our mark on the changes between like reactions (0.28 eV off, or about 100% of their mean size). On those molecules ωB97M-V (7%) and CCSD(T) (5%) met our marks. The highest step of one atom's removal didn't predict the measured activation energies of eight whole etches of Si and SiO₂, and missed our mark. Three of those, all by halogens or their atoms, had a stage for which no path to a stable product was found, and the other five were off by 0.8 eV on average (about 80%). These checks, and any counts of repeated searches, are from calculations in our DFT code, another code. The quickest 26 of 28 steps that were searched afresh in both codes had the same sort of outcome, though in one a search found only a part of the path. Their r²SCAN+rVV10 barriers and other energies differed by a mean 0.018 eV (under 2%), and by at most 0.05 eV but for two reaction energies (0.13 and 0.28 eV), whose searches probably found different products. The other 2 weren't compared.", "In a random 44 steps with a whole barrier, a harder search from another seed moved that by a mean 0.04 eV (3%), and lowered no highest saddle by over 0.05 eV, but in two it found only a barrier 0.3 or 0.5 eV (5 or 48%) higher. Of eight with a partial or stray path, it lowered one by 1.05 eV (75% of those barriers' mean). Of 11 with no barrier, it gave a saddle in one. ", "Energies are electronic ones, extrapolated to no smearing, with no zero-point, thermal or entropy terms and no spin–orbit coupling. They hold for this slab and coverage, and the slab's size wasn't varied for this case."], "doubts": ["This is one patch of 1.2 nm² of one glass, whose sites differ from each other and from other patches'. Its top has tetrahedra that share an edge, which may be unusually reactive.", "Some of these results are doubtful; see the notes after them."], "reacting_bonds": {"mechanism_searched": "The reacting Si atom gains F, and its N gains H. The learned potential found no product in which those two stay apart, so they may keep a dative bond (···).", "site_and_mechanism": "directly", "bonds_to_form": ["Si62–F96", "N68–H97"], "bonds_to_break": ["F96–H97"], "bonds_free_to_break_or_stay": ["Si62–N68"]}, "outcome": "One saddle was found on the path.", "values": [{"quantity": "barrier", "definition": "The energy of the saddle less that of the adsorbed complex. The path itself starts 0.08 eV above the latter, and no barrier between those two was calculated.", "eV": {"r²SCAN+rVV10": 1.69, "HSE06-D3(BJ)": 1.8, "rev-vdW-DF2": 1.66, "RPBE": 1.84}, "agreement": "The slab's 3 methods with dispersion span 0.14 eV, or 8% of r²SCAN+rVV10's value.", "zero_point_term_to_add_eV": {"r²SCAN+rVV10": -0.06}}, {"quantity": "saddle's energy from the gas", "definition": "The energy of the saddle less that of the reactants apart. It's negative where the saddle lies below the gas's level.", "eV": {"r²SCAN+rVV10": 1.19, "HSE06-D3(BJ)": 1.33, "rev-vdW-DF2": 1.19, "RPBE": 1.6}, "agreement": "The slab's 3 methods with dispersion agree on the sign, and span 0.14 eV, or 12% of r²SCAN+rVV10's value. RPBE, without dispersion, has the same sign as r²SCAN+rVV10.", "zero_point_term_to_add_eV": {"r²SCAN+rVV10": 0.01}}, {"quantity": "reverse barrier, with further reactions", "definition": "The energy of the saddle less that of the path's end. It isn't that of the equation as written, since other bonds have changed too (in the path's end, Si46–N55 and N48–Si62 parted).", "eV": {"r²SCAN+rVV10": 4.1, "HSE06-D3(BJ)": 4.03, "rev-vdW-DF2": 3.86, "RPBE": 4.2}, "agreement": "The slab's 3 methods with dispersion span 0.24 eV, or 6% of r²SCAN+rVV10's value.", "zero_point_term_to_add_eV": {"r²SCAN+rVV10": -0.14}}, {"quantity": "adsorption energy"}, {"quantity": "reaction energy, with further reactions", "definition": "The energy of the path's end less that of the reactants apart. It's negative where the step releases energy. The product is the minimum in which this path ends, and may not be the lowest. It isn't that of the equation as written, since other bonds have changed too (in the path's end, Si46–N55 and N48–Si62 parted).", "eV": {"r²SCAN+rVV10": -2.92, "HSE06-D3(BJ)": -2.69, "rev-vdW-DF2": -2.67, "RPBE": -2.61}, "agreement": "The slab's 3 methods with dispersion agree on the sign, and span 0.25 eV, or 9% of r²SCAN+rVV10's value. RPBE, without dispersion, has the same sign as r²SCAN+rVV10.", "zero_point_term_to_add_eV": {"r²SCAN+rVV10": 0.15}}], "states": {"about": "All of these are r²SCAN+rVV10's, unless a key names another method. An atom's number is its place in the cell, and a bonded neighbour is any atom within about 1.3 times the sum of the covalent radii, which at a saddle can be a mere contact. Energies count from the surface before the step, with any arriving gas far away. An imaginary wavenumber is from DFT's curvature along a direction that the optimiser's model gave, so its size is roughly a lower limit. Stiff vibrations are the harmonic ones above 1300 cm⁻¹, of the atoms around the reacting bonds alone. A slab's gap and edges are those of the whole thin slab at its k-points, surface states and underside included, so they aren't the material's own. Where a molecule has no bound empty level, its LUMO is a state of its box. The dipole is the whole cell's, and is positive where its positive end is on top. Bader's charges are from VASP's smooth valence density, in basins that critic2 found, and in tests lay up to 0.23 e from those of our DFT code (about 6% of Si's, and 10% of H's). ", "in_order": [{"state": "the surface before the step", "is": "a minimum", "lengths_Å": {"Si62–N68": 1.69}, "stiff_vibrations_per_cm": [3590], "bonded_neighbours_Å": {"Si62": "F92 1.59, N68 1.69, N56 1.80, N48 1.84", "N68": "H87 1.01, Si62 1.69, Si46 1.71"}, "bader_charges_e": {"Si62": 3.12, "N68": -1.99}, "gap_eV": {"r²SCAN+rVV10": 4.04, "HSE06-D3(BJ)": 4.96}, "band_edges_from_the_vacuum_eV": {"r²SCAN+rVV10": {"highest_filled": -6.24, "lowest_empty": -2.2}, "HSE06-D3(BJ)": {"highest_filled": -6.93, "lowest_empty": -1.96}}, "dipole_e_Å": -0.63, "angles_deg": {"Si62–N68–Si46": 113}}, {"state": "the arriving gas", "is": "a molecule of HF", "lengths_Å": {"F96–H97": 0.92}, "stiff_vibrations_per_cm": [4055], "bonded_neighbours_Å": {"F96": "H97 0.92", "H97": "F96 0.92"}, "bader_charges_e": {"F96": -0.77, "H97": 0.77}, "homo_lumo_gap_eV": {"r²SCAN+rVV10": 9.72, "HSE06-D3(BJ)": 10.73}}, {"state": "the adsorbed complex", "is": "a minimum off the path, the lowest that was found with the gas whole, which may lie at another site", "energy_eV": -0.5, "lengths_Å": {"F96–H97": 0.96, "H97–N70": 1.74, "H97–Si60": 2.64}, "stiff_vibrations_per_cm": [3252, 3574], "bonded_neighbours_Å": {"Si60": "N56 1.71, N67 1.72, N39 1.74, N70 1.82", "N70": "Si69 1.76, Si71 1.79, Si60 1.82", "F96": "H97 0.96", "H97": "F96 0.96"}, "bader_charges_e": {"Si60": 3.08, "N70": -2.27, "F96": -0.81, "H97": 0.75, "sum over the atoms from the gas": -0.06}, "gap_eV": {"r²SCAN+rVV10": 4.1, "HSE06-D3(BJ)": 5.03}, "dipole_e_Å": -0.93}, {"state": "the path's start", "is": "a minimum", "energy_eV": -0.42, "lengths_Å": {"Si62–F96": 4.02, "N68–H97": 3.39, "F96–H97": 0.93, "Si62–N68": 1.69}}, {"state": "the saddle", "is": "a saddle", "energy_eV": 1.19, "lengths_Å": {"Si62–F96": 2.05, "N68–H97": 1.26, "F96–H97": 1.18, "Si62–N68": 1.78}, "angles_deg": {"H97–F96–Si62": 73, "N68–Si62–F96": 70, "F96–H97–N68": 129, "Si62–N68–H97": 83}, "imaginary_wavenumber_per_cm": 959, "stiff_vibrations_per_cm": [1479, 1806, 3254], "bonded_neighbours_Å": {"Si62": "F92 1.61, F96 2.05, N68 1.78, N56 1.81, N48 1.94", "N68": "H87 1.03, H97 1.26, Si46 1.74, Si62 1.78", "F96": "H97 1.18, Si62 2.05", "H97": "F96 1.18, N68 1.26"}, "bader_charges_e": {"Si62": 3.12, "N68": -1.88, "F96": -0.77, "H97": 0.63, "sum over the atoms from the gas": -0.15}, "gap_eV": {"r²SCAN+rVV10": 4.25, "HSE06-D3(BJ)": 5.12}, "dipole_e_Å": -0.84}, {"state": "the path's end", "is": "a minimum", "energy_eV": -2.92, "lengths_Å": {"Si62–F96": 1.59, "N68–H97": 1.02, "F96–H97": 2.94, "Si62–N68": 1.72}, "stiff_vibrations_per_cm": [3306, 3416], "bonded_neighbours_Å": {"Si62": "F92 1.59, F96 1.59, N56 1.70, N68 1.72", "N68": "H97 1.02, Si62 1.72, Si46 1.74", "F96": "Si62 1.59", "H97": "N68 1.02"}, "bader_charges_e": {"Si62": 3.2, "N68": -1.97, "F96": -0.85, "H97": 0.46, "sum over the atoms from the gas": -0.39}, "gap_eV": {"r²SCAN+rVV10": 4.44, "HSE06-D3(BJ)": 5.18}, "dipole_e_Å": -0.71, "other_bonds_since_the_reactants": "Si46–N48 and N55–H87 formed, and Si46–N55, N48–Si62 and N68–H87 parted"}]}, "structures": {"about": "Positions in Å of the reacting groups and the atoms that hold them, with the vacuum along +z. The minima and saddles are r²SCAN+rVV10's. The slab is periodic in its plane, so two bonded atoms may be printed a cell apart.", "the path's start": "Si46 7.83 -0.54 11.52; N48 7.79 2.47 11.42; N56 4.75 1.27 12.22; Si62 6.47 1.74 12.48; N68 7.33 0.34 12.88; H87 7.76 0.18 13.79; F92 6.33 2.77 13.69; F96 9.03 0.49 15.32; H97 9.79 1.00 15.13", "the saddle": "Si46 7.85 -0.51 11.45; N48 7.82 2.40 11.46; N56 4.73 1.32 12.32; Si62 6.42 1.85 12.68; N68 7.23 0.28 12.87; H87 6.51 -0.41 13.13; F92 6.30 3.30 13.37; F96 6.67 1.42 14.67; H97 7.36 0.67 14.06", "the path's end": "Si46 7.74 0.42 11.25; N48 8.13 2.14 11.15; N56 4.56 1.11 12.36; Si62 5.87 1.08 13.45; N68 7.29 0.28 12.92; H87 8.02 -1.53 13.40; F92 6.18 2.58 13.89; F96 5.40 0.35 14.78; H97 8.06 0.56 13.54"}, "notes_on_the_results": {"doubts": ["By the path's end, Si46–N55, N48–Si62 and N68–H87 parted too. The equation doesn't show that, and the energies include it."]}, "run_times": ["search for the lowest product with the learned potential PET-MAD and D3(BJ), 2 runs (97 atoms): 354 to 442 s each on 16 vCPUs (AMD EPYC, Intel Xeon).", "search for the step's paths with the learned potential PET-MAD and D3(BJ) (97 atoms): 8,345 s on 16 vCPUs (AMD EPYC).", "starts for a second search with the learned potential PET-MAD and D3(BJ) (97 atoms): 277 s on 8 vCPUs (Intel Xeon).", "searches for saddles and their ends with a learned potential, and not DFT (97 atoms): 34 s on one shared H100.", "single points on a second search's paths with the learned potential PET-MAD and D3(BJ) (97 atoms): 48 s on 4 vCPUs (Intel Xeon).", "r²SCAN+rVV10 relaxation in VASP, with the learned potential PET-MAD choosing the steps (95 atoms): 328 s on 16 vCPUs (AMD EPYC).", "r²SCAN+rVV10 single point in VASP, after a rough start in RPBE, 7 runs (95 to 97 atoms): 136 to 501 s each on 32 vCPUs (AMD EPYC, Intel Xeon).", "r²SCAN+rVV10 relaxation of a molecule in VASP, with the learned potential PET-MAD choosing the steps (2 atoms): 112 s on 8 vCPUs (AMD EPYC).", "r²SCAN+rVV10 single point of a molecule in VASP, after a rough start in RPBE (2 atoms): 94 s on 8 vCPUs (AMD EPYC).", "r²SCAN+rVV10 search for saddles and their ends in VASP, with the learned potential PET-MAD choosing the steps (97 atoms): 2,164 s on 32 vCPUs (AMD EPYC).", "r²SCAN+rVV10 relaxation in VASP, with the learned potential PET-MAD choosing the steps, 3 runs (97 atoms): 222 to 387 s each on 32 vCPUs (AMD EPYC, Intel Xeon).", "first guesses at the step's saddles with the learned potential PET-MAD and D3(BJ) (97 atoms): 352 s on 16 vCPUs (AMD EPYC).", "relaxations with a learned potential, and not DFT (97 atoms): 66 s on one shared H100.", "rev-vdW-DF2 single point of a molecule in VASP, after a rough start in RPBE (2 atoms): 34 s on 8 vCPUs (AMD EPYC).", "RPBE single point of a molecule in VASP, after a rough start in RPBE (2 atoms): 20 s on 8 vCPUs (AMD EPYC).", "HSE06-D3(BJ) single point of a molecule in VASP, after a rough start in RPBE (2 atoms): 30 s on 8 vCPUs (AMD EPYC).", "rev-vdW-DF2 single point in VASP, after a rough start in RPBE, 4 runs (95 to 97 atoms): 114 to 160 s each on 16 vCPUs (AMD EPYC, Intel Xeon).", "RPBE single point in VASP, after a rough start in RPBE, 4 runs (95 to 97 atoms): 103 to 152 s each on 16 vCPUs (AMD EPYC, Intel Xeon).", "HSE06-D3(BJ) single point in VASP, after a rough start in RPBE, 4 runs (95 to 97 atoms): 160 to 251 s each on 32 vCPUs (AMD EPYC).", "r²SCAN+rVV10 force constants by finite differences in VASP, 4 runs (95 to 97 atoms): 1,943 to 3,157 s each on 32 vCPUs (AMD EPYC, Intel Xeon).", "r²SCAN+rVV10 force constants by finite differences in VASP (2 atoms): 263 s on 8 vCPUs (AMD EPYC)."]}